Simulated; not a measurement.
{"formula": "NiIn", "space_group": "P6/mmm", "property": "phonon spectrum", "method": {"name": "harmonic phonons by finite displacements in r²SCAN", "program": "The DFT code for the forces and phonopy 4.13 for the interpolation, with our own scripts for the force constants and sums", "known_error": "In our tests on crystals that r²SCAN makes metals without moments, the entropy at 298 K was typically 2% from the measured one and at worst 13% too low (13 crystals), the highest optical frequency at Γ, without any longitudinal shift, typically 4% and at worst 14% (14), and the zone's boundary wasn't tested."}, "notes": ["The force constants are from frozen waves at 4 distinct wavevectors, on a superlattice that is at least 8 Å across.", "The electrons are smeared by 0.15 eV, which weakens any anomaly that comes from the Fermi surface.", "On a superlattice under 10 Å across the displacements may be off by 5% or more, since it has few of the long waves on which they rest.", "The sums over the modes are given whether or not the crystal survives to each temperature, and leave out anharmonicity, thermal expansion and the electrons' part.", "The k-points can move a metal's low modes far: in our tests a denser mesh raised one by half in one metal, and made a large imaginary one real in another.", "An instability that the Fermi surface causes between the calculated wavevectors could be missed, as could a weak one to a uniform strain.", "The Debye temperature is that of a Debye spectrum with the same mean frequency, and can lie far from the usual one, which rests on the sound waves.", "The dispersion's lines are in the reciprocal axes of the conventional cell, and run from Γ up to the wave that doubles the primitive cell. A point with * is interpolated, which is least sure for the lowest branches, and can make a real mode imaginary. On a superlattice under 10 Å across, a low mode with * can be off by half or more, as one was in our test of HfVGe."], "caution": "The crystal's structure or ground state is in some doubt; see the notes after the results.", "structure": {"cell": {"a": 5.222, "c": 4.323}, "sites": [["Ni", "3f", 0.5, 0, 0], ["In", "1a", 0, 0, 0], ["In", "2d", "1/3", "2/3", 0.5]], "relaxed_in": "r²SCAN", "starting_structure": "a calculated one from the Materials Project"}, "values": {"has_imaginary_modes": false, "highest_frequency_cm-1": 258, "optical_frequencies_at_gamma_cm-1": [77, 85, 85, 143, 143, 162, 167, 167, 179, 185, 185, 229, 243, 243, 245], "frequencies_at_zone_boundary_cm-1": {"M": [50, 67, 83, 94, 99, 121, 128, 148, 157, 159, 184, 188, 196, 202, 216, 224, 224, 232], "A": [56, 56, 78, 87, 87, 102, 128, 128, 155, 155, 182, 183, 192, 211, 211, 235, 235, 258], "L": [68, 80, 91, 99, 112, 118, 129, 134, 152, 156, 186, 191, 198, 206, 213, 223, 223, 244]}, "dispersion_cm-1": {"(ζ, 0, 0)": {"ζ = 0": [0, 0, 0, 77, 85, 85, 143, 143, 162, 167, 167, 179, 185, 185, 229, 243, 243, 245], "ζ = 1/8*": [21, 23, 42, 77, 86, 91, 141, 144, 155, 167, 169, 179, 185, 191, 228, 240, 241, 244], "ζ = 1/4*": [37, 45, 73, 77, 90, 110, 137, 142, 145, 166, 176, 183, 186, 201, 224, 232, 235, 241], "ζ = 3/8*": [47, 62, 80, 89, 96, 128, 130, 140, 147, 161, 183, 187, 191, 211, 211, 226, 228, 236], "ζ = 1/2": [50, 67, 83, 94, 99, 121, 128, 148, 157, 159, 184, 188, 196, 202, 216, 224, 224, 232]}, "(ζ, ζ, 0)": {"ζ = 0": [0, 0, 0, 77, 85, 85, 143, 143, 162, 167, 167, 179, 185, 185, 229, 243, 243, 245], "ζ = 1/6*": [42, 51, 78, 79, 93, 117, 135, 137, 146, 168, 172, 187, 189, 205, 222, 227, 234, 239], "ζ = 1/4*": [50, 66, 86, 96, 104, 119, 129, 138, 147, 172, 177, 188, 202, 209, 214, 216, 226, 232], "ζ = 1/3*": [52, 68, 102, 102, 107, 107, 132, 132, 148, 181, 189, 193, 193, 198, 218, 218, 225, 225], "ζ = 1/2": [50, 67, 83, 94, 99, 121, 128, 148, 157, 159, 184, 188, 196, 202, 216, 224, 224, 232]}, "(0, 0, ζ)": {"ζ = 0": [0, 0, 0, 77, 85, 85, 143, 143, 162, 167, 167, 179, 185, 185, 229, 243, 243, 245], "ζ = 1/8*": [22, 22, 46, 83, 85, 85, 140, 140, 152, 165, 165, 179, 190, 190, 236, 242, 242, 242], "ζ = 1/4*": [41, 41, 70, 84, 84, 112, 130, 134, 134, 161, 161, 181, 200, 200, 232, 239, 239, 247], "ζ = 3/8*": [52, 52, 76, 85, 85, 111, 129, 129, 152, 157, 157, 183, 208, 208, 214, 236, 236, 255], "ζ = 1/2": [56, 56, 78, 87, 87, 102, 128, 128, 155, 155, 182, 183, 192, 211, 211, 235, 235, 258]}}, "density_of_states": {"bin_width_cm-1": 20, "percent_of_modes": [0, 1, 4, 9, 11, 8, 13, 6, 8, 12, 13, 13, 3]}, "mean_frequency_cm-1": 154, "mean_frequency_by_element_cm-1": {"Ni": 185, "In": 123}, "debye_temperature_of_the_mean_frequency_K": 295, "widest_gap_cm-1": 0, "zero_point_energy_meV_per_atom": 28.6, "vibrational_free_energy_meV_per_atom": {"50 K": 28, "100 K": 24, "200 K": 4, "298 K": -28, "600 K": -167, "1000 K": -412}, "vibrational_entropy_J_per_K_mol_atoms": {"50 K": 3.7, "100 K": 12.2, "200 K": 26.0, "298 K": 35.2, "600 K": 52.2, "1000 K": 64.8}, "isochoric_heat_capacity_J_per_K_mol_atoms": {"50 K": 7.7, "100 K": 16.7, "200 K": 22.3, "298 K": 23.7, "600 K": 24.6, "1000 K": 24.8}, "isochoric_specific_heat_at_298_K_J_per_g_K": 0.273, "mean_on_site_force_constant_N_per_m": {"Ni": 125, "In": 122}, "rms_displacement_along_one_axis_at_298_K_Å": {"Ni": 0.078, "In": 0.087}, "rms_displacement_along_one_axis_at_0_K_Å": {"Ni": 0.042, "In": 0.038}, "rms_displacement_by_axis_at_298_K_Å": {"Ni": {"c": 0.075, "perpendicular to c": 0.079}, "In": {"c": 0.087, "perpendicular to c": 0.086}}}, "ground_state": {"method": "r²SCAN", "program": "dft", "energy_above_hull_meV_per_atom": 0, "magnetic_order": "none"}, "notes_on_the_results": {"notes": ["The zone's boundary is listed only where a wave doubles the cell. The softest mode there has 85% of its kinetic energy on In and 15% on Ni, and moves the atoms mostly perpendicular to c. In moves furthest.", "The spectrum has no gap wider than 6 cm⁻¹.", "The remaining notes are on the crystal's structure and ground state.", "Learned potentials relaxed some other structures of this formula and put them higher, and DFT didn't calculate them, so one may still be lower."]}, "run_times": {"this_property": ["r²SCAN single point (6 atoms, 1,200 k-points): 14 s on 4 vCPUs (AMD EPYC).", "r²SCAN single point, 14 runs: from 21 s (6 atoms, 1,200 k-points) to 66 s (12 atoms, 600 k-points) on 16 vCPUs, summing to 9.8 min.", "phonopy, phonon spectrum and thermal properties from given force constants (6 atoms): 1 s on 4 vCPUs (AMD EPYC).", "phonopy, phonon density of states from given force constants (6 atoms): 1 s on 4 vCPUs (AMD EPYC).", "phonopy, phonon dispersion from given force constants (6 atoms): 2 s on 4 vCPUs (AMD EPYC).", "Together these used 2.6 vCPU-hours."]}}